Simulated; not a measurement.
{"formula": "V2OF5", "space_group": "P1", "property": "surface energy and band edges", "of": {"face": "(0 1 0)", "terminations": ["2 F, with F at 0.40 Å beneath it as cut", "F, with V2F2 at 0.84 Å beneath it as cut"]}, "method": {"name": "r²SCAN+U (U = 1 eV on V) on a slab", "program": "dft"}, "notes": ["The cut isn't flat, but goes round some atoms.", "The cut breaks 12.4 V–F (1.92 to 2.06 Å) bonds per nm², for the two new faces together.", "The slab's two sides differ, so its energy and stress are their means, and any pair of numbers is in the order of the terminations.", "In the slab, the orbitals that have a U started from the crystal's own filling. The free atoms were slightly shaken. The outer ions' other fillings weren't searched, and one may lie lower.", "The slab is bare and stoichiometric. A learned potential (PET-OMat) chose its cut and starting positions, from which r²SCAN+U relaxed it, with its middle held.", "The remaining notes are on the crystal's structure and ground state.", "In our tests on five chlorides and bromides, the gap in r²SCAN with a U was up to 1.5 eV too narrow. We have tested no fluoride, whose gap may be several eV too narrow.", "r²SCAN+U can choose the wrong magnetic order, or give one to a crystal that really has none."], "caution": "Some of these results are doubtful; see the notes after them.", "structure": {"cell": {"a": 5.137, "b": 5.326, "c": 12.572, "alpha": 88.12, "beta": 89.51, "gamma": 61.28}, "sites": [["V", "1a", 0, 0, 0], ["V", "1a", 0.0073, 0.0062, 0.4883], ["V", "1a", 0.2976, 0.3724, 0.1596], ["V", "1a", 0.3248, 0.3466, 0.6648], ["V", "1a", 0.6417, 0.6897, 0.333], ["V", "1a", 0.6885, 0.6628, 0.821], ["O", "1a", 0.0941, 0.656, 0.0844], ["O", "1a", 0.2467, 0.8818, 0.3903], ["O", "1a", 0.9312, 0.5388, 0.7254], ["F", "1a", 0.064, 0.4758, 0.2861], ["F", "1a", 0.1288, 0.1323, 0.1195], ["F", "1a", 0.1874, 0.2234, 0.5468], ["F", "1a", 0.2582, 0.685, 0.5854], ["F", "1a", 0.387, 0.8237, 0.9413], ["F", "1a", 0.3938, 0.0069, 0.7453], ["F", "1a", 0.4619, 0.4734, 0.7838], ["F", "1a", 0.542, 0.5281, 0.2167], ["F", "1a", 0.5826, 0.0137, 0.2486], ["F", "1a", 0.6034, 0.1868, 0.0534], ["F", "1a", 0.7106, 0.3528, 0.4174], ["F", "1a", 0.7364, 0.1431, 0.6116], ["F", "1a", 0.7777, 0.8183, 0.4513], ["F", "1a", 0.8486, 0.8959, 0.8807], ["F", "1a", 0.9141, 0.3657, 0.9243]], "relaxed_in": "r²SCAN+U (U = 1 eV on V)", "starting_structure": "a calculated one from the Materials Project", "slab": {"atoms": 72, "thickness_A": 14.0, "surface_cell": {"a": 5.14, "b": 12.57, "gamma": 90.5}}}, "values": {"mean_surface_energy_J_per_m2": null, "ionisation_energy_eV": null, "electron_affinity_eV": null}, "ground_state": {"method": "r²SCAN+U", "program": "dft", "energy_above_hull_meV_per_atom": 0, "magnetic_order": "ferromagnetic", "kind_of_order_is_decided_in_this_method": false}, "notes_on_the_results": {"notes": ["Those differ slightly, which adds to the error of any difference between the runs, and can by itself fail a check.", "The slab, or the cell that it's set against, may not have kept the crystal's state of spins and orbitals, since the slab has under a quarter of that cell's gap. So its figures are unreliable, and none is given as a value.", "The remaining notes are on the crystal's structure and ground state.", "The magnetic order is undecided, since the lowest states are too close to rank with confidence.", "The gap depends on the order: in r²SCAN+U and on the same k-points, another state, with a net moment of 1.0 μB per formula unit, has a gap that is 0.12 eV wider."], "on_the_method": {"known_error": "None applies, since it gives no value."}}, "run_times": {"this_property": ["The learned potential PET-OMat, first guess at the structure, which DFT may not use (24 atoms): 18 s on 4 vCPUs (AMD EPYC).", "The learned potential PET-OMat, screening and relaxations of candidate slabs, 5 runs (at most 96 atoms): from 1.8 min (1 face) to 9.7 min (16 faces) on 16 vCPUs, summing to 18 min.", "r²SCAN+U single point, 16 runs (spin-polarised): from 15 s (24 atoms, 48 k-points) to 17 min (120 atoms, 8 k-points, cell with vacuum) on 16 vCPUs, summing to 89 min.", "r²SCAN+U single point, 4 runs (120 atoms, spin-polarised, cell with vacuum): from 20 min (44 k-points) to 1.7 h (55 k-points) on 32 vCPUs, summing to 3.5 h.", "r²SCAN+U single point, unfinished (120 atoms, 44 k-points, spin-polarised, cell with vacuum): 48 min on 32 vCPUs (Intel Xeon).", "r²SCAN+U single point (48 atoms, 121 k-points, spin-polarised, cell with vacuum): 68 min on 32 vCPUs (AMD EPYC).", "r²SCAN+U relaxation in a fixed cell, 5 runs (spin-polarised): from 35 s (24 atoms, 48 k-points, 6 steps) to 22 min (72 atoms, 8 k-points, cell with vacuum, 31 steps) on 16 vCPUs, summing to 59 min.", "r²SCAN+U single point, with its SCF unconverged, 2 runs (120 atoms, 8 k-points, spin-polarised, cell with vacuum): 60 to 83 min each on 32 vCPUs.", "r²SCAN+U single point, out of memory (120 atoms, 8 k-points, spin-polarised, cell with vacuum): 13 s on 32 vCPUs (Intel Xeon).", "r²SCAN+U single point with band energies (24 atoms, 24 k-points, bands at 1 k-point, spin-polarised): 15 s on 16 vCPUs (AMD EPYC).", "HSE06 single point with band energies (24 atoms, 24 k-points, bands at 3 k-points, spin-polarised): 2.7 min on 16 vCPUs (AMD EPYC).", "Together these used 296 vCPU-hours.", "These runs were for 7 cuts of its faces together."]}}